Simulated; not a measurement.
{"formula": "MgAs2", "space_group": "I4_122", "property": "point defect", "of": {"defect": "Sn on As's site"}, "method": {"name": "DD-RSH-CAM supercell at one k-point, with the atoms held where r²SCAN left them after a search in PBEsol, and corrected for its size", "program": "VASP 6.6.1, with our DFT code for the band gap and the permittivities, and pydefect 0.10.1 for the correction", "known_error": "Four deep acceptors' levels were 0.4 to 1.2 eV deeper than measured."}, "notes": ["Charges from +3 to −1 were calculated, in a supercell of 48 atoms whose images lie 11.2 Å apart. There, at one mean-value k-point, away from Γ, VASP relaxed 17 defect structures with PBEsol, and then, with r²SCAN, the best at each charge that the defect held. A relaxation stops, often at its first step in the second functional, once it is predicted to gain under 4 meV more in the first or 8 meV in the second, and that gain is counted. One that runs out of steps may have up to 50 meV left. The size correction (after Kumagai and Oba) uses a static permittivity of 12.4 to 14.0 by axis.", "The remaining notes are on the crystal's structure and ground state.", "The gap in r²SCAN is typically 20 to 30% too narrow, by our tests."], "caution": "Some of these results are doubtful; see the notes after them.", "structure": {"cell": {"a": 7.945, "c": 4.602}, "sites": [["Mg", "4a", 0, 0, 0], ["As", "8f", 0.4432, 0.25, 0.125]], "relaxed_in": "r²SCAN", "starting_structure": "a calculated one from the Alexandria database"}, "values": {"host_band_gap_eV": 1.59, "stable_charges": [3, 1, 0, -1], "transition_levels": [{"charges": "+3/+1", "above_valence_band_eV": 0.31, "below_conduction_band_eV": 1.28}, {"charges": "+1/0", "above_valence_band_eV": 0.57, "below_conduction_band_eV": 1.01}, {"charges": "0/-1", "above_valence_band_eV": 0.83, "below_conduction_band_eV": 0.75}]}, "ground_state": {"method": "r²SCAN", "program": "our DFT code", "energy_above_hull_meV_per_atom": 46, "magnetic_order": "none"}, "notes_on_the_results": {"notes": ["VASP then ran DD-RSH-CAM on five of the defect's structures and on the perfect cell, with the atoms held. Those are the states that were stable in r²SCAN or might become so, and the hybrid hasn't tested any other charge. The valence-band top is the perfect cell's highest level, moved by r²SCAN's step from its k-point to the true top, and the gap of 1.6 eV is DD-RSH-CAM's by our DFT code. DD-RSH-CAM's share of exact exchange falls from 100% at short range to 11% at long range, which is the inverse of the crystal's electronic permittivity, and is half way between at 0.4 Å.", "As the Fermi level rises through the gap, the defect's charge goes from +3 to +1, then 0, then −1. (+3/+1) lies 0.31 eV above the valence-band top and 1.28 eV below the conduction-band bottom. It takes more than one electron at once (negative U), and there the charge +2 lies 0.58 eV higher. (+1/0) lies 0.57 eV above the valence-band top and 1.01 eV below the conduction-band bottom. (0/−1) lies 0.83 eV above the valence-band top and 0.75 eV below the conduction-band bottom.", "Counting from the valence-band top, the study from r²SCAN's energies, in HSE06's gap of 1.5 eV, has (+3/+1) at 0.17 eV; (+1/0) at 0.42 eV; (0/−1) at 0.75 eV. That puts (+3/+1) 1.32 eV, (+1/0) 1.06 eV and (0/−1) 0.73 eV below HSE06's conduction-band bottom.", "At a charge of −1, it has 2 As at 2.70 Å and 2 Mg at 2.79 Å, where As had 2 As at 2.46 Å and 2 Mg at 2.67 Å. At a charge of 0, with one unpaired electron and 56% of the atoms' spin on one Sn, it has 2 As at 2.68 Å and 2 Mg at 2.93 to 2.97 Å, where As had 2 As at 2.46 Å and 2 Mg at 2.67 Å. At a charge of +1, it has 2 As at 2.65 Å and 1 Mg at 2.91 Å, where As had 2 As at 2.46 Å and 2 Mg at 2.67 Å (of which 1 Mg is now 3.78 Å away), and lies 0.7 Å off the site, and one Mg atom has moved 0.9 Å away from the defect's site. At a charge of +3, it has 6 As at 2.76 to 3.32 Å and 1 Mg at 3.28 Å, where As had 2 As at 2.46 Å and 2 Mg at 2.67 Å (of which 1 Mg is now 5.00 Å away and 1 As is now 3.50 Å away), and lies 2.3 Å off the site, and one Mg atom has moved 2.5 Å away from the defect's site.", "At a charge of +3 it has moved so far that it is really an interstitial beside a vacancy. Only the nearest neighbours are listed, so longer bonds may be left out.", "The remaining notes are on the crystal's structure and ground state.", "Only estimates put some other structures of this formula higher, so one may still be lower. They rest on stored DFT results in our DFT code's r²SCAN+rVV10, shifted by a fit to the scale of our DFT code's r²SCAN. Only the shift depends on structures that a learned potential relaxed."]}, "run_times": {"this_property": ["Our DFT code, r²SCAN DFPT permittivity and Born charges with their ground state (6 atoms, 160 k-points, 640-point k-mesh for the density and further k-points of its own for the field's response): 70 s on 4 vCPUs (AMD EPYC).", "Our DFT code, RPA@r²SCAN dielectric matrix at one q-point with its ground state (6 atoms, 3 k-points, 1,304 empty bands, 150 eV screening cutoff): 15 s on 16 vCPUs (Intel Xeon).", "Our DFT code, DD-RSH-CAM single point (6 atoms, 6×6×6 k-mesh): 38 s on 16 vCPUs (Intel Xeon).", "Our DFT code, DD-RSH-CAM's screened stand-in single point with band energies (6 atoms, 6×6×6 k-mesh, bands at 2 k-points): 93 s on 16 vCPUs (Intel Xeon).", "Our DFT code, r²SCAN single point (6 atoms, 81 k-points): 4 s on 4 vCPUs (AMD EPYC 9R45).", "Our DFT code, HSE06 single point with band energies (6 atoms, 6×6×6 k-mesh, bands at 2 k-points): 69 s on 16 vCPUs (Intel Xeon).", "Our DFT code, r²SCAN single point with band energies (6 atoms, 192 k-points, bands at 4 k-points): 9 s on 4 vCPUs (Intel Xeon 6975P-C).", "Our DFT code, r²SCAN DFPT Γ-point phonons, permittivity and Born charges with their ground state (6 atoms, 160 k-points, 640-point k-mesh for the density and further k-points of its own for the field's response): 35 s on 16 vCPUs (AMD EPYC).", "pydefect, finite-size charge corrections, 22 runs: 2 to 3 s each on 4 vCPUs (AMD EPYC), summing to 48 s.", "Its runs, timed or not, include those on the perfect crystal, and the semilocal search for the defect's structures."]}}